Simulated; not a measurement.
{"property": "hyperfine couplings of a paramagnetic defect, as ESR and ENDOR would see them", "host": "wurtzite AlN", "formula": "AlN", "defect": "Re on a site of Al", "symbol": "Re_Al", "charge": 1, "spin_S": "1/2", "method": "Every coupling is calculated by DFT, and not measured, in the plane-wave PAW program VASP 6.6.1 (a patched build), with the tensors as in Szász, Hornos, Marsman and Gali (Phys. Rev. B 88, 075202). Each is under its method's name: the screened hybrid HSE06; DD-PBE0, an unscreened hybrid with a share of 1/ε∞ = 0.236 of exact exchange (with ε∞ from r²SCAN in our DFT code); the meta-GGA r²SCAN; or the GGA PBEsol. With less exact exchange a trapped carrier tends to spread further. The cell has 160 sites, on r²SCAN's lattice from our DFT code, with the Γ point alone, a cutoff of 400 eV and the PAW files Al_GW, N and Re_pv. The starting structure and the spin came from an earlier search over sites, shapes and spins, in r²SCAN and HSE06 in our DFT code. HSE06 relaxed it at that spin, aiming at forces under 0.05 eV/Å. Each method was then made self-consistent at that one structure and spin, from HSE06's orbitals. To show the one k-point's error, which is probably smaller in the hybrids, PBEsol was also run on a 2×2×2 Monkhorst–Pack mesh. The contact term includes VASP's perturbative term for the core's polarisation at N and Re, which VASP finds with a GGA's potential in every method. It leaves out the frozen core's polarisation at Al. No quadrupole coupling is given for Re, as the field gradient there depends too much on the PAW file or on spin–orbit coupling. The calculation is scalar-relativistic, with no spin–orbit coupling, and so has no g shift and no orbital term. It has no vibrations either. Nuclear spins, moments and abundances are from EasySpin's table, after Stone (IAEA INDC(NDS)-0658 and 0650).", "lab_check": "For transition-metal guests' own nuclei, the method missed its check against 28 measured couplings: HSE06's median error in a coupling's size was 39%, with 8 within 30%. DD-PBE0's was 39%, r²SCAN's 51% and PBEsol's 48%. Even the 16 d³ and d⁵ ions of V to Fe, which have little orbital moment, were all too small in size in HSE06, by 30 to 57%. The 5 d⁷ and d⁸ ions of Co, Ni and Cu, whose orbital term is left out, were all too large, by 15 to 216%. For nuclei other than transition-metal guests' own, the method passed its check against 73 measured couplings of 45 centres: HSE06's median error in a coupling's size was 7%, with 65 within 30%. DD-PBE0's was 7%, r²SCAN's 10% and PBEsol's 19%. HSE06's median error in 16 measured quadrupole couplings' sizes was 8%, and 58 of 71 centres had the point group of their source's model. Signs weren't checked, and many of the measured values were read from abstracts or from others' tables. Another 8 measured centres have no finished calculation.", "known_error": "In tests in HSE06 on a few centres, the largest coupling of the atom with the most spin changed by up to 7% in a cell twice as large (5 centres, in SiC, AlN, Si₃N₄ and HfO₂), by up to 3% with a higher cutoff and finer grids (9 centres), and by under 1% when relaxed further (10). In the first two of those tests, weaker couplings changed by up to 11% and 6%. All of those were at the Γ point. For five more centres in smaller cells of InGaZnO₄, In₂O₃ and ZnO, three of them at a mean-value point, the higher cutoff and finer grids changed none by over 4%. In narrower gaps the spin reaches further, and the errors are larger: for Se⁺ in Si, in PBEsol, 512 sites on a mesh changed the nearest Si's coupling by about 20%, and a weaker one by over a factor of two. Each PAW file was tested on a few small radicals or free ions, against all-electron X2C in PySCF in the same functional, with the coupling's operator by our own code. Each isotope below has VASP's error in a for the worst test with s-like spin, and for the worst with pure p or d spin, whose a comes from polarisation alone, where there was such a test. Those errors are percentages of the all-electron HSE06 value, and a positive one lies on the side away from zero. With p or d spin, much of r²SCAN's and PBEsol's difference from HSE06 in a is this error in the core's treatment, so b and the atoms' spins compare the functionals more fairly. The field gradients weren't tested in that way. Quadrupole couplings of B, Zn, Ga, Ge and In may be somewhat off. Searching 47 defects again, with three times the random moves, found a state that was over 0.1 eV lower at 5 of their 154 stable charges (3%), all in oxides.", "definitions": "Couplings are for H = S·A·I, with the state's whole spin S, and include the sign of the isotope's magnetic moment. The isotropic part a is the contact term. The axial part b is half of the dipolar principal value of largest size, so an axial tensor has a + 2b along its axis and a − b across it. At g = 2, 28.0 MHz splits a line by 1 mT. Vzz is the electric field gradient's principal value of largest size, and η is |Vxx − Vyy|/|Vzz|. In the methods other than HSE06, b and Vzz are from the principal values whose axes lie nearest to HSE06's. An atom's spin is the net spin, in electrons, of all the space that is nearer to it than to any other atom, so a vacancy's is shared among its neighbours. The parts by angular momentum are those within its PAW sphere, which misses much of a diffuse orbital and can take in some of a neighbour's. Places are in Å from the defect's middle. They and the axes are in the Cartesian frame of the primitive cell below. A small v is a vacancy.", "notes": ["Spin lies in the d shell of Re. Except in high-spin d⁵ and octahedral d³, the missing orbital term can change its couplings by up to a factor of three, or even their sign.", "No a is given for Re. ", "Re's b may be too large, through its PAW file.", "The quadrupole coupling of Al may be somewhat too small, through its PAW file."], "structure_in_HSE06": {"in_words": "One Re lies on a 4-fold site of Al, with 4 N at 1.93 to 2.11 Å.", "atoms_as_element_x_y_z_spin": ["Re 0.00 0.00 0.00 0.75", "N -1.68 0.89 -0.34 0.07", "N 1.69 0.88 -0.34 0.07", "N 0.01 -1.97 -0.33 0.01", "N 0.01 -0.07 2.11 0.03"]}, "spin_on_all_atoms_by_element": {"HSE06": {"Al": 0.06, "N": 0.2, "Re": 0.75}, "DD-PBE0": {"Al": 0.06, "N": 0.2, "Re": 0.74}, "r²SCAN": {"Al": 0.06, "N": 0.22, "Re": 0.72}, "PBEsol": {"Al": 0.08, "N": 0.25, "Re": 0.68}, "PBEsol on the mesh": {"Al": 0.08, "N": 0.25, "Re": 0.68}}, "isotopes": {"¹⁸⁷Re": {"I": "5/2", "γ/2π_MHz/T": 9.817, "Q_barn": 2.07, "natural_abundance_percent": 62.6, "tests_on_radicals": {"with pure d spin": {"all_electron_a_in_HSE06_MHz": -1908, "VASP's_error_percent": {"HSE06": -3, "r²SCAN": 2, "PBEsol": 18}}}}, "²⁷Al": {"I": "5/2", "γ/2π_MHz/T": 11.103, "Q_barn": 0.1466, "natural_abundance_percent": 100.0, "tests_on_radicals": {"with s-like spin": {"all_electron_a_in_HSE06_MHz": 640, "VASP's_error_percent": {"HSE06": -1, "r²SCAN": -5, "PBEsol": 0}}, "with pure p spin": {"all_electron_a_in_HSE06_MHz": -118, "VASP's_error_percent": {"HSE06": 4, "r²SCAN": 11, "PBEsol": -4}}, "VASP's_error_in_b_in_HSE06_percent": 0}}, "¹⁴N": {"I": "1", "γ/2π_MHz/T": 3.078, "Q_barn": 0.02044, "natural_abundance_percent": 99.632, "tests_on_radicals": {"with s-like spin": {"all_electron_a_in_HSE06_MHz": 127, "VASP's_error_percent": {"HSE06": 2, "r²SCAN": 13, "PBEsol": 5}}, "with pure p spin": {"all_electron_a_in_HSE06_MHz": 26.2, "VASP's_error_percent": {"HSE06": 6, "r²SCAN": 67, "PBEsol": 22}}, "VASP's_error_in_b_in_HSE06_percent": 3}}}, "about_the_shells": "No symmetry was imposed on the runs. The approximate point group has those of the crystal's operations that keep the nearby atoms within 0.07 Å (0.2 Å in a flexible network, if its bonds match), and the main spins and their couplings within 15%, in HSE06 or on a mesh if one was run. Spins and tensors are averaged over it, since the supercell and its k-point often have less symmetry than the defect. Where they split like nuclei by more than that, the group found is too low. A shell is the nuclei of one element that lie about as far from the defect's middle and whose principal values match within about 5% of the largest, by symmetry or by chance. Its values are their mean, and its place, neighbours and axis are those of one of them. Only the defect's own atoms, those with the most spin and the most strongly coupled are given, and none that lies nearly as close to the defect's image in the next cell. The values are for one frozen structure, whose spin can be gathered on fewer atoms than ESR finds. A real centre that hops or tunnels between like distortions shows their average, and one on another of the host's sites may differ.", "approximate_point_group": "Cs", "shells": [{"nucleus": "¹⁸⁷Re", "count": 1, "role": "the defect's own and the one with the most spin in HSE06", "place_Å": "0.00 0.00 0.00", "neighbours": "4 N at 1.93 to 2.11 Å", "spin_on_each_atom": {"HSE06": 0.746, "DD-PBE0": 0.743, "r²SCAN": 0.722, "PBEsol": 0.675, "PBEsol on the mesh": 0.675}, "spin_in_its_sphere_in_HSE06": {"s": 0.009, "p": 0.001, "d": 0.744}, "axial_b_MHz": {"HSE06": -212, "DD-PBE0": -212, "r²SCAN": -177, "PBEsol": -202, "PBEsol on the mesh": -202}, "axis_of_b_in_HSE06": "0.00 0.95 -0.31"}, {"nucleus": "²⁷Al", "count": 2, "place_Å": "1.62 0.86 -2.27", "from_the_nearest_atom_with_the_most_spin_Å": 2.92, "neighbours": "4 N at 1.86 to 1.93 Å", "spin_on_each_atom": {"HSE06": 0.009, "DD-PBE0": 0.009, "r²SCAN": 0.009, "PBEsol": 0.011, "PBEsol on the mesh": 0.011}, "spin_in_its_sphere_in_HSE06": {"s": 0.003, "p": 0.003, "d": 0.003}, "isotropic_a_MHz": {"HSE06": 25.4, "DD-PBE0": 25.7, "r²SCAN": 27.0, "PBEsol": 30.5, "PBEsol on the mesh": 30.7}, "axial_b_MHz": {"HSE06": 1.59, "DD-PBE0": 1.6, "r²SCAN": 1.62, "PBEsol": 1.73, "PBEsol on the mesh": 1.73}, "principal_values_in_HSE06_MHz": [28.5, 24.2, 23.3], "axis_of_b_in_HSE06": "-0.01 0.04 1.00", "quadrupole_coupling_eQVzz/h_MHz": {"HSE06": 7.05, "DD-PBE0": 7.06, "r²SCAN": 6.88, "PBEsol": 7.01, "PBEsol on the mesh": 6.96}, "η_in_HSE06": 0.68}, {"nucleus": "²⁷Al", "count": 2, "place_Å": "-1.58 2.69 0.30", "from_the_nearest_atom_with_the_most_spin_Å": 3.13, "neighbours": "4 N at 1.86 to 1.92 Å", "spin_on_each_atom": {"HSE06": 0.007, "DD-PBE0": 0.007, "r²SCAN": 0.007, "PBEsol": 0.009, "PBEsol on the mesh": 0.009}, "spin_in_its_sphere_in_HSE06": {"s": 0.002, "p": 0.004, "d": 0.001}, "isotropic_a_MHz": {"HSE06": 16.5, "DD-PBE0": 16.7, "r²SCAN": 19.2, "PBEsol": 18.2, "PBEsol on the mesh": 18.1}, "axial_b_MHz": {"HSE06": 1.88, "DD-PBE0": 1.89, "r²SCAN": 2.0, "PBEsol": 2.0, "PBEsol on the mesh": 2.01}, "principal_values_in_HSE06_MHz": [20.2, 14.8, 14.3], "axis_of_b_in_HSE06": "0.09 0.99 0.13", "quadrupole_coupling_eQVzz/h_MHz": {"HSE06": 5.42, "DD-PBE0": 5.42, "r²SCAN": 5.22, "PBEsol": 5.38, "PBEsol on the mesh": 5.33}, "η_in_HSE06": 0.56}, {"nucleus": "²⁷Al", "count": 2, "place_Å": "-1.55 0.83 2.75", "from_the_nearest_atom_with_the_most_spin_Å": 3.27, "neighbours": "4 N at 1.89 to 1.91 Å", "spin_on_each_atom": {"HSE06": 0.004, "DD-PBE0": 0.005, "r²SCAN": 0.004, "PBEsol": 0.006, "PBEsol on the mesh": 0.006}, "spin_in_its_sphere_in_HSE06": {"s": 0.001, "p": 0.003, "d": 0.001}, "isotropic_a_MHz": {"HSE06": 9.21, "DD-PBE0": 9.37, "r²SCAN": 9.42, "PBEsol": 10.6, "PBEsol on the mesh": 11.1}, "axial_b_MHz": {"HSE06": 1.42, "DD-PBE0": 1.43, "r²SCAN": 1.42, "PBEsol": 1.63, "PBEsol on the mesh": 1.63}, "principal_values_in_HSE06_MHz": [12.0, 8.2, 7.37], "axis_of_b_in_HSE06": "0.70 -0.63 -0.33", "quadrupole_coupling_eQVzz/h_MHz": {"HSE06": -1.52, "DD-PBE0": -1.52, "r²SCAN": -1.53, "PBEsol": -1.61, "PBEsol on the mesh": -1.62}, "η_in_HSE06": 0.56}, {"nucleus": "²⁷Al", "count": 2, "place_Å": "-1.57 -2.80 0.30", "from_the_nearest_atom_with_the_most_spin_Å": 3.23, "neighbours": "4 N at 1.87 to 1.90 Å", "spin_on_each_atom": {"HSE06": 0.003, "DD-PBE0": 0.003, "r²SCAN": 0.003, "PBEsol": 0.004, "PBEsol on the mesh": 0.004}, "spin_in_its_sphere_in_HSE06": {"s": 0.001, "p": 0.002}, "isotropic_a_MHz": {"HSE06": 8.55, "DD-PBE0": 8.63, "r²SCAN": 9.43, "PBEsol": 9.21, "PBEsol on the mesh": 9.89}, "axial_b_MHz": {"HSE06": 1.12, "DD-PBE0": 1.12, "r²SCAN": 1.19, "PBEsol": 1.16, "PBEsol on the mesh": 1.15}, "principal_values_in_HSE06_MHz": [10.8, 7.59, 7.27], "axis_of_b_in_HSE06": "0.64 0.70 -0.32", "quadrupole_coupling_eQVzz/h_MHz": {"HSE06": 2.92, "DD-PBE0": 2.93, "r²SCAN": 2.84, "PBEsol": 2.98, "PBEsol on the mesh": 2.98}, "η_in_HSE06": 0.67}, {"nucleus": "¹⁴N", "count": 2, "place_Å": "1.69 0.88 -0.34", "from_the_nearest_atom_with_the_most_spin_Å": 1.94, "neighbours": "3 Al at 1.90 to 1.93 Å and 1 Re at 1.94 Å", "spin_on_each_atom": {"HSE06": 0.065, "DD-PBE0": 0.066, "r²SCAN": 0.072, "PBEsol": 0.074, "PBEsol on the mesh": 0.074}, "spin_in_its_sphere_in_HSE06": {"p": 0.029}, "isotropic_a_MHz": {"HSE06": -1.17, "DD-PBE0": -1.19, "r²SCAN": 1.96, "PBEsol": -1.28, "PBEsol on the mesh": -1.28}, "core's_part_of_a_in_HSE06_MHz": -2.47, "axial_b_MHz": {"HSE06": 3.61, "DD-PBE0": 3.6, "r²SCAN": 3.45, "PBEsol": 3.63, "PBEsol on the mesh": 3.63}, "principal_values_in_HSE06_MHz": [6.04, -5.12, -4.44], "axis_of_b_in_HSE06": "0.03 0.34 0.94", "quadrupole_coupling_eQVzz/h_MHz": {"HSE06": -0.85, "DD-PBE0": -0.85, "r²SCAN": -0.86, "PBEsol": -0.8, "PBEsol on the mesh": -0.79}, "η_in_HSE06": 0.49}, {"nucleus": "¹⁴N", "count": 1, "place_Å": "0.01 -0.07 2.11", "from_the_nearest_atom_with_the_most_spin_Å": 2.11, "neighbours": "3 Al at 1.91 Å and 1 Re at 2.11 Å", "spin_on_each_atom": {"HSE06": 0.034, "DD-PBE0": 0.034, "r²SCAN": 0.033, "PBEsol": 0.044, "PBEsol on the mesh": 0.044}, "spin_in_its_sphere_in_HSE06": {"s": -0.001, "p": 0.011}, "isotropic_a_MHz": {"HSE06": -2.03, "DD-PBE0": -2.01, "r²SCAN": 0.45, "PBEsol": -1.73, "PBEsol on the mesh": -1.73}, "core's_part_of_a_in_HSE06_MHz": -1.01, "axial_b_MHz": {"HSE06": 2.2, "DD-PBE0": 2.2, "r²SCAN": 2.23, "PBEsol": 2.26, "PBEsol on the mesh": 2.25}, "principal_values_in_HSE06_MHz": [-4.83, -3.64, 2.37], "axis_of_b_in_HSE06": "1.00 0.00 0.00", "quadrupole_coupling_eQVzz/h_MHz": {"HSE06": 1.73, "DD-PBE0": 1.72, "r²SCAN": 1.75, "PBEsol": 1.67, "PBEsol on the mesh": 1.65}, "η_in_HSE06": 0.45}, {"nucleus": "¹⁴N", "count": 1, "place_Å": "0.01 -1.97 -0.33", "from_the_nearest_atom_with_the_most_spin_Å": 2.0, "neighbours": "3 Al at 1.90 to 1.91 Å and 1 Re at 2.00 Å", "spin_on_each_atom": {"HSE06": 0.012, "DD-PBE0": 0.012, "r²SCAN": 0.014, "PBEsol": 0.017, "PBEsol on the mesh": 0.017}, "spin_in_its_sphere_in_HSE06": {"s": -0.001, "p": -0.001}, "isotropic_a_MHz": {"HSE06": -1.38, "DD-PBE0": -1.37, "r²SCAN": -0.57, "PBEsol": -1.02, "PBEsol on the mesh": -1.05}, "core's_part_of_a_in_HSE06_MHz": 0.01, "axial_b_MHz": {"HSE06": 0.75, "DD-PBE0": 0.75, "r²SCAN": 0.82, "PBEsol": 0.69, "PBEsol on the mesh": 0.66}, "principal_values_in_HSE06_MHz": [-2.5, -1.78, 0.12], "axis_of_b_in_HSE06": "1.00 0.00 0.00", "quadrupole_coupling_eQVzz/h_MHz": {"HSE06": -1.6, "DD-PBE0": -1.59, "r²SCAN": -1.61, "PBEsol": -1.56, "PBEsol on the mesh": -1.59}, "η_in_HSE06": 0.65}], "agreement_between_methods": {"about": "Each is against HSE06. The overlap is 1 − Σ|s − s′|/Σ(|s| + |s′|) over all atoms, and is 1 where their spins are the same. The counts and the mean are over the shells above that have a principal value of 5 MHz or more in HSE06, and the mean is of the changes' sizes, in the principal value whose axis lies nearest to that of HSE06's largest. DD-PBE0 has nearly HSE06's share of exact exchange in this host, so their agreement is little test.", "DD-PBE0": {"overlap_of_the_atoms'_spins": 1.0, "shells_with_the_same_sign_of_a": "5 of 5", "same_strongest_shell": true, "mean_change_in_the_largest_principal_value_percent": 1}, "r²SCAN": {"overlap_of_the_atoms'_spins": 0.97, "shells_with_the_same_sign_of_a": "4 of 5", "same_strongest_shell": true, "mean_change_in_the_largest_principal_value_percent": 16}, "PBEsol": {"overlap_of_the_atoms'_spins": 0.93, "shells_with_the_same_sign_of_a": "5 of 5", "same_strongest_shell": true, "mean_change_in_the_largest_principal_value_percent": 10}}, "host_crystal": {"space_group": "P6_3mc", "primitive_cell_Å": ["3.1071 0.0000 0.0000", "-1.5536 2.6908 0.0000", "0.0000 0.0000 4.9789"], "supercell_matrix": [[-4, 0, 0], [1, -2, 2], [2, 5, 0]], "nearest_image_Å": 12.4}, "run_times": ["a rough start in PBEsol or PBEsol+U, an HSE06 relaxation, and the couplings in HSE06 and then in the three other methods, and in PBEsol on a mesh, in VASP (160 atoms): 37,662 s on 16 vCPUs (AMD EPYC)."]}